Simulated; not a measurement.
{"formula": "Ag2CdSiSe2S2", "space_group": "C2", "property": "point defect", "of": {"defect": "N on Se's site"}, "method": {"name": "HSE06 supercell at one k-point, with the atoms held where r²SCAN left them after a search in PBEsol, and corrected for its size", "program": "VASP 6.6.1, with our DFT code for the band gap and the permittivities, and pydefect 0.10.1 for the correction"}, "notes": ["Charges from +1 to −1 were calculated, in a supercell of 48 atoms whose images lie 10.8 Å apart. There, at one mean-value k-point, away from Γ, VASP relaxed nine defect structures with PBEsol, and then, with r²SCAN, the best at each charge that the defect held. A relaxation stops, often at its first step in the second functional, once it is predicted to gain under 4 meV more in the first or 8 meV in the second, and that gain is counted. One that runs out of steps may have up to 50 meV left. The size correction (after Kumagai and Oba) uses a static permittivity of 8.7 to 10.2 by axis.", "Only the nearest neighbours are listed, so longer bonds may be left out.", "The remaining notes are on the crystal's structure and ground state.", "r²SCAN puts Cu's and Ag's filled d levels too high, so such a compound's gap is typically 0.6 to 1.1 eV too narrow, and can close."], "caution": "Some of these results are doubtful; see the notes after them.", "structure": {"cell": {"a": 13.061, "b": 5.675, "c": 5.685, "beta": 115.06}, "sites": [["Ag", "4c", 0.2498, 0, 0.2875], ["Cd", "2a", 0, 0.5184, 0], ["Si", "2b", 0, 0.0255, 0.5], ["Se", "4c", 0.1207, 0.7959, 0.8344], ["S", "4c", 0.1065, 0.2337, 0.3819]], "relaxed_in": "r²SCAN", "starting_structure": "a calculated one from the Open Quantum Materials Database"}, "values": {"host_band_gap_eV": 1.72, "stable_charges": [0, -1], "transition_levels": [{"charges": "0/-1", "above_valence_band_eV": null, "below_conduction_band_eV": null}]}, "ground_state": {"method": "r²SCAN", "program": "our DFT code", "energy_above_hull_meV_per_atom": 33, "magnetic_order": "none"}, "notes_on_the_results": {"notes": ["VASP then ran HSE06 on three of the defect's structures and on the perfect cell, with the atoms held. Those are the states that were stable in r²SCAN or might become so, and the hybrid hasn't tested any other charge. The valence-band top is the perfect cell's highest level, moved by r²SCAN's step from its k-point to the true top, and the gap of 1.7 eV is HSE06's by our DFT code.", "A carrier that is widely spread in r²SCAN isn't shown to be localised in the hybrid. In so small a cell its exchange with itself and the size correction then make its level too deep, so that isn't settled. In our tests such acceptors came out 0.15 to 0.35 eV deeper than measured.", "As the Fermi level rises through the gap, the defect's charge goes from 0 to −1. (0/−1) isn't settled, and came out 0.27 eV above the valence-band top and 1.45 eV below the conduction-band bottom. No positive state was found to be stable in the gap (though the crossing (+1/0) lies only 0.26 eV inside the valence band).", "Counting from the valence-band top, the study from r²SCAN's energies, in the same gap, has (0/−1) at 0.13 eV. Not all of that study's levels are settled.", "At a charge of −1, it has 1 Si at 1.67 Å, 1 Cd at 2.20 Å and 2 Ag at 2.24 Å, where Se had 1 Si at 2.29 Å, 2 Ag at 2.67 Å and 1 Cd at 2.67 Å, and lies 0.4 Å off the site, and 2 Ag atoms have moved 0.7 Å towards the defect's site. At a charge of 0, with one unpaired electron and 34% of the atoms' spin on one N, it has 1 Si at 1.69 Å, 2 Ag at 2.21 Å and 1 Cd at 2.24 Å, where Se had 1 Si at 2.29 Å, 2 Ag at 2.67 Å and 1 Cd at 2.67 Å, and lies 0.4 Å off the site, and 2 Ag atoms have moved 0.8 to 0.9 Å towards the defect's site.", "At a charge of 0, HSE06 leaves a force of 0.7 eV/Å, net of any in the perfect cell, on an atom, so that state might gain up to some tenths of an eV by relaxing.", "At a charge of +1 at least one starting structure didn't settle, or rearranged the whole cell, and is left out."], "on_the_method": {"known_error": "Only two deep acceptors' levels were checked, which were 0.06 and 0.13 eV deeper than measured."}}, "run_times": {"this_property": ["Our DFT code, r²SCAN single point (8 atoms, 48 k-points): 9 s on 4 vCPUs (Intel Xeon 6975P-C).", "Our DFT code, HSE06 single point with band energies (8 atoms, 75 k-points, bands at 2 k-points): 75 s on 16 vCPUs (AMD EPYC).", "Our DFT code, r²SCAN single point with band energies (8 atoms, 5×5×5 k-mesh, bands at 4 k-points): 21 s on 4 vCPUs (AMD EPYC).", "Our DFT code, r²SCAN DFPT Γ-point phonons, permittivity and Born charges with their ground state (8 atoms, 128 k-points, further k-points of its own for the field's response): 4.7 min on 16 vCPUs (Intel Xeon).", "pydefect, finite-size charge corrections, 14 runs: 2 to 3 s each on 4 vCPUs (AMD EPYC), summing to 35 s.", "Its runs, timed or not, include those on the perfect crystal, and the semilocal search for the defect's structures."]}}